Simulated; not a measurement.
{"formula": "Na3RhPu3S8", "space_group": "R-3m", "property": "magnetic ground state among collinear orders", "method": {"name": "r²SCAN", "program": "dft", "known_error": "On compounds of Ce, Yb and the actinides in our tests, it told rightly whether a magnet has a net moment or is an antiferromagnet in 29 of 41, and gave moments to 30 of 43 that have no magnetic order."}, "notes": ["The moments are spins alone, and a site's is that within a sphere whose radius is about 0.4 of its atom's shortest bond.", "A label such as S1 counts that element's sites, in the structure's order.", "The values with spin–orbit coupling rest on a further run, with no atom moved and the spins started along c. All the others leave it out. A small change in an actinide's spin doesn't show that the coupling matters little.", "The polarisation is averaged over about 0.1 eV.", "A partly filled 5f shell has several states in r²SCAN, and a calculation can end in one that is up to 0.1 eV per atom above the lowest, with another gap and another ranking of the magnetic orders.", "The moments on plutonium are the spins alone, without the orbital moment, which opposes the spin and is usually as large or larger. The real moments on plutonium, and their order, may be quite different, or they may vanish. With five 5f electrons plutonium's real moment is about 1 μB at most, and with six it is zero, so a larger spin here doesn't mean a larger real moment.", "r²SCAN can give a metal moments that are too large, or that the real one lacks, and can choose the wrong order."], "caution": "Some of these results are doubtful; see the notes after them.", "structure": {"cell": {"a": 7.839, "c": 20}, "sites": [["Na", "9d", 0.5, 0, 0.5], ["Rh", "3a", 0, 0, 0], ["Pu", "9e", 0.5, 0, 0], ["S", "6c", 0, 0, 0.2551], ["S", "18h", 0.1498, 0.8502, 0.0694]], "relaxed_in": "r²SCAN", "starting_structure": "a calculated one from the Alexandria database"}, "values": {"magnetic_order": "ferromagnetic", "kind_of_order_is_decided_in_this_method": false, "net_moment_μB_per_formula_unit": 14.0, "magnetisation_T": 0.46, "site_moments_μB": {"Rh": 0.03, "Pu": 4.51, "S1": -0.08, "S2": -0.07}, "spin_polarisation_at_fermi_level_percent": 100, "whole_band_gap_of_the_insulating_spin_eV": 1.56, "with_spin_orbit": {"sizes_of_spin_moments_μB": {"Pu": 4.32}, "net_spin_moment_μB_per_formula_unit": 13.57}, "without_it_on_the_same_k_points": {"sizes_of_spin_moments_μB": {"Pu": 4.51}, "net_spin_moment_μB_per_formula_unit": 14.0}, "list_of_orders": [{"order": "parallel spins", "energy_meV_per_magnetic_atom": 0}, {"order": "spins opposed in none of the Pu–Pu pairs at 3.92 Å and all at 7.04 Å", "energy_meV_per_magnetic_atom": 0.3}, {"order": "spins opposed in 1/3 of the Pu–Pu pairs at 3.92 Å and 1/6 at 7.04 Å", "energy_meV_per_magnetic_atom": 28}, {"order": "spins opposed in 1/3 of the Pu–Pu pairs at 3.92 Å and 1/3 at 7.04 Å", "energy_meV_per_magnetic_atom": 28}]}, "ground_state": {"method": "r²SCAN", "program": "dft", "energy_above_hull_meV_per_atom": 48}, "notes_on_the_results": {"notes": ["By their coarse meshes of k-points, the list's energies can be several meV off.", "The magnetic order is undecided, since the lowest states are too close to rank with confidence. One of them has opposed spins and no net moment, and the values are for another.", "This is the lowest state found from eight collinear starts. The list's distances and energies, per Pu, are from rougher runs with fewer k-points, on the structure relaxed from parallel spins. With the full k-points, and relaxed only where that promised a gain, the best other state lies 0.3 meV per Pu higher. The list leaves out further states, from +55 up.", "The ground state's Fermi level lies about 0.3 eV above a gap of about 0.3 eV, with 2 electrons between them for every 15 atoms, and less than 0.1 eV below a gap of about 0.4 eV, with 1 hole between them for every 15 atoms. It is a half-metal, with its gap in the minority spin. r²SCAN puts the filled 5f levels of plutonium too high and the empty ones too low, which can close a gap, and then makes its magnetic order and spin polarisation unreliable."]}}